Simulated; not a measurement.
{"formula": "ErRuSi", "space_group": "Pnma", "property": "surface energy and work function", "of": {"face": "(1 0 0)", "termination": "Er, with Ru at 0.97 Å beneath it as cut"}, "method": {"name": "r²SCAN on a slab", "program": "our DFT code", "known_error": "In our r²SCAN tests, work functions were 0.2 eV too low on average and up to 0.7 (37 faces of 16 crystals), and five elements' mean surface energies within 21% of measurement; compounds' are untested."}, "notes": ["The surface stress is rough: in our test on one face of a metal, it went from 0.8 to 1.9 N/m with the mesh and the thickness.", "The cut parts a slightly buckled plane of atoms, and a face that ends in the whole plane can have very different values.", "The cut breaks 19.9 Er–Ru (2.90 to 3.40 Å), 19.9 Er–Si (2.97 to 3.02 Å), 13.3 Er–Er (3.41 to 3.57 Å), 6.6 Ru–Ru (3.16 Å) and 6.6 Ru–Si (2.44 Å) bonds per nm², for the two new faces together.", "The slab is bare and stoichiometric. A learned potential (PET-OMat) chose its cut and starting positions, from which r²SCAN relaxed it. A reconstruction may have been missed, and no other thickness was tried.", "The remaining notes are on the crystal's structure and ground state.", "Er is calculated as trivalent, with its 4f electrons held in the core, so their moment and levels are left out. Its PAW file is pslibrary's, regenerated with an added f projector that was set by agreement with VASP."], "caution": "The crystal's structure or ground state is in some doubt; see the notes after the results.", "structure": {"cell": {"a": 6.917, "b": 4.292, "c": 7.029}, "sites": [["Er", "4c", 0.0138, 0.25, 0.1878], ["Ru", "4c", 0.3465, 0.25, 0.934], ["Si", "4c", 0.1962, 0.25, 0.6064]], "relaxed_in": "r²SCAN", "starting_structure": "a calculated one from the Materials Project", "slab": {"atoms": 24, "thickness_A": 13.8, "surface_cell": {"a": 4.29, "b": 7.03, "gamma": 90.0}}}, "values": {"surface_energy_J_per_m2": 1.91, "work_function_eV": 2.73, "tensile_surface_stress_averaged_over_directions_N_per_m": 2.3, "outer_atoms_move_out_from_slab_middle_A": {"Er": -0.18}}, "ground_state": {"method": "r²SCAN", "program": "our DFT code", "energy_above_hull_meV_per_atom": 0, "magnetic_order_without_4f_moments": "none"}, "notes_on_the_results": {"notes": ["The remaining notes are on the crystal's structure and ground state.", "Learned potentials relaxed some other structures of this formula and put them higher, and DFT didn't calculate them, so one may still be lower."]}, "run_times": {"this_property": ["The learned potential PET-OMat, first guess at the structure, which DFT may not use (12 atoms): 6 s on 4 vCPUs (Intel Xeon).", "The learned potential PET-OMat, screening and relaxations of candidate slabs, 3 runs (at most 112 atoms): from 39 s (1 face) to 3.3 min (14 faces) on 16 vCPUs (AMD EPYC), summing to 4.7 min.", "Our DFT code, r²SCAN relaxation in a fixed cell, 3 runs (cell with vacuum): from 28 s (24 atoms, 54 k-points, 6 steps) to 49 s (36 atoms, 36 k-points, 6 steps) on 16 vCPUs (AMD EPYC), summing to 2.0 min.", "Our DFT code, r²SCAN single point, 6 runs: from 17 s (12 atoms, 1,040 k-points) to 55 s (36 atoms, 78 k-points, cell with vacuum) on 16 vCPUs (AMD EPYC), summing to 3.0 min.", "Together these used 2.6 vCPU-hours.", "These runs were for 3 cuts of its faces together."]}}